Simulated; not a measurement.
{"formula": "Rb2UGeTe4", "space_group": "P2/m", "property": "band gap", "method": {"name": "HSE06, without phonons or spin–orbit coupling", "program": "dft", "known_error": "We have no test on such magnets, and in our tests on four magnetic dioxides of actinides HSE06 missed the measured gap by 0.3 eV on average."}, "notes": ["Whether the gap is direct is judged in the zone of the magnetic cell, which is twice as large as the crystal's primitive cell and folds its bands.", "Spin–orbit coupling, which is left out, splits the 5f bands of uranium, and may change this gap markedly.", "HSE06 with spin–orbit coupling isn't set up here for magnets.", "The remaining notes are on the crystal's structure and ground state.", "A partly filled 5f shell has several states in r²SCAN, and a calculation can end in one that is up to 0.1 eV per atom above the lowest, with another gap and another ranking of the magnetic orders.", "The ground state's moments on uranium are the spins alone, without the orbital moments that spin–orbit coupling brings. The real moments on uranium, and their order, may be quite different, or they may vanish.", "The ground state's two gaps alone don't show whether spin–orbit coupling has inverted the bands.", "r²SCAN+rVV10 can choose the wrong magnetic order, or give one to a crystal that really has none."], "structure": {"cell": {"a": 7.774, "b": 4.516, "c": 8.69, "beta": 107.04}, "sites": [["Rb", "1a", 0, 0, 0], ["Rb", "1e", 0.5, 0.5, 0], ["U", "1f", 0, 0.5, 0.5], ["Ge", "1g", 0.5, 0, 0.5], ["Te", "2m", 0.2368, 0, 0.6982], ["Te", "2n", 0.2678, 0.5, 0.308]], "relaxed_in": "r²SCAN+rVV10", "starting_structure": "a calculated one from the Alexandria database"}, "values": {"band_gap_eV": 1.52, "gap_type": "direct", "least_direct_gap_eV": 1.52, "band_gap_with_spin_orbit_eV": null}, "ground_state": {"method": "r²SCAN+rVV10", "program": "dft", "energy_above_hull_meV_per_atom": 50, "band_gap_eV": 0.46, "band_gap_with_spin_orbit_eV": 0.29, "magnetic_order": "antiferromagnetic"}, "run_times": {"this_property": ["HSE06 single point with band energies, 2 runs (16 atoms, 18 k-points, bands at 9 k-points, spin-polarised): 21 to 62 min each on 32 vCPUs (Intel Xeon).", "PBEsol+U single point, 2 runs (16 atoms, 6 k-points, spin-polarised): 43 s to 5.2 min each on 4 vCPUs (Intel Xeon).", "PBEsol+U search for the lowest filling of the orbitals (16 atoms, 6 k-points, spin-polarised, light settings): 12 min on 4 vCPUs (Intel Xeon).", "Together these used 46 vCPU-hours."]}}